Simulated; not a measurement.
{"formula": "TlPuI4", "space_group": "C2/m", "property": "effective masses", "method": {"name": "r²SCAN+rVV10 without spin–orbit coupling or phonons, as the bare bands' conductivity masses, averaged over each edge's carriers at 300 K", "program": "The DFT code and BoltzTraP2 26.3.1"}, "notes": ["The layers lie in the bc plane.", "A carrier's mass is the harmonic mean over directions.", "The distance to the next band is the least at one k-point, among the states within 0.1 eV of the edge.", "The masses are averaged over magnetic domains.", "The moments are held in their order, which a real crystal may have lost at 300 K. Another order, even of nearly the same energy, can halve or double a heavy mass.", "Values are capped at 50 mₑ. A heavier mass is only rough, and the interpolation's noise can make it far too light.", "In reality an actinide's 5f bands are much changed by spin–orbit coupling and by correlation, which are left out, so the figures for any edge that is made of them are only a rough guide.", "The remaining notes are on the crystal's structure and ground state.", "A partly filled 5f shell has several states in r²SCAN, and a calculation can end in one that is up to 0.1 eV per atom above the lowest, with another gap and another ranking of the magnetic orders.", "r²SCAN puts the filled 5f levels of plutonium too high and the empty ones too low, so the real gap may be much wider than r²SCAN's, as it was by 1.5 to 2 eV in our tests of three dioxides.", "With spin–orbit coupling a gap in r²SCAN+rVV10 is usually too narrow, so it needn't be nearer the real one than the gap without.", "r²SCAN+rVV10 can choose the wrong magnetic order, or give one to a crystal that really has none."], "caution": "Some of these results are doubtful; see the notes after them.", "values": {"electron_mass_mₑ": "over 50", "electron_masses_by_direction_mₑ": {"along b": "over 50", "at 8° from a": "over 50", "at 8° from the normal to the ab plane": "over 50"}, "electron_mass_within_layers_mₑ": "over 50", "electron_density_of_states_mass_mₑ": 23, "effective_density_of_conduction_states_at_300_K_per_cm3": 2.7e+21, "distance_to_the_next_conduction_band_of_its_spin_eV": 0.11, "hole_mass_mₑ": "over 50", "hole_masses_by_direction_mₑ": {"along c": "over 50", "normal to the bc plane": "over 50", "along b": "over 50"}, "hole_mass_within_layers_mₑ": "over 50", "hole_density_of_states_mass_mₑ": 22, "effective_density_of_valence_states_at_300_K_per_cm3": 2.6e+21, "distance_to_the_next_valence_band_of_its_spin_eV": 0.04}, "structure": {"cell": {"a": 13.846, "b": 4.613, "c": 8.566, "beta": 103.11}, "sites": [["Tl", "2a", 0, 0, 0], ["Pu", "2d", 0, 0.5, 0.5], ["I", "4i", 0.127, 0, 0.3994], ["I", "4i", 0.3652, 0, 0.1645]], "relaxed_in": "r²SCAN+rVV10", "starting_structure": "a calculated one from the Alexandria database"}, "ground_state": {"method": "r²SCAN+rVV10", "program": "dft", "energy_above_hull_meV_per_atom": 35, "magnetic_order": "antiferromagnetic"}, "notes_on_the_results": {"notes": ["Electrons: 150 mₑ along b, 210 at 8° from a and 580 at 8° from the normal to the ab plane, with a harmonic mean of 230. Within the layers the mass runs from 150 mₑ along b to 470 along c, with a harmonic mean of 230. Their density-of-states mass, with all bands and valleys, is 22.6 mₑ. At the edge's own wavevector, the next band of its spin lies 0.14 eV higher. Among the states within 0.1 eV of the edge, that vertical distance falls to about 0.11 eV.", "Holes: 76 mₑ along c, 420 normal to the bc plane and 610 along b, with a harmonic mean of 180. Within the layers the mass runs from 76 mₑ along c to 610 along b, with a harmonic mean of 140. Their density-of-states mass, with all bands and valleys, is 22.0 mₑ. At the edge's own wavevector, the next band of its spin lies 0.08 eV lower. Among the states within 0.1 eV of the edge, that vertical distance falls to about 0.04 eV.", "HSE06 puts a band edge in another valley, so the masses may differ from these.", "The gap of these bands, 0.99 eV, is well under HSE06's, 2.27, so their edges may be other states than the real ones, or have other shapes.", "The magnetic cell is twice as large as the crystal's primitive cell. That folds the bands, so the next band can be the same one, brought from another wavevector.", "The remaining notes are on the crystal's structure and ground state.", "The ground state's moments on plutonium are the spins alone, without the orbital moments that spin–orbit coupling brings. The real moments on plutonium, and their order, may be quite different, or they may vanish."], "on_the_method": {"known_error": "We have no test on magnets or on bands as narrow as its electrons' and holes', whose masses depend strongly on the functional, and whose real carriers often hop as small polarons."}}, "run_times": {"this_property": ["r²SCAN+rVV10 single point with band energies, 6 runs (12 atoms, 96 k-points, spin-polarised): from 8.7 min (bands at 1 k-point) to 13 min (bands at 61 k-points) on 16 vCPUs (Intel Xeon), summing to 65 min.", "BoltzTraP2, band interpolation and Boltzmann transport (12 atoms, 14 bands, 346 irreducible k-points): 5 s on 4 vCPUs (Intel Xeon).", "Together these used 17 vCPU-hours."]}}